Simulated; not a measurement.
{"property": "binding of a point defect to a dislocation", "host": "InP", "host_structure": "zinc-blende", "dislocation": "30° Shockley partial", "burgers_vector": "1/6⟨112⟩, 2.41 Å long", "line": "⟨110⟩", "glide_plane": "{111}", "core": "In core", "form": "glide set, with its core atoms paired along the line", "defect": "P in place of In", "series": ["Substitutes for In, and its vacancy, at the 30° Shockley partial (In core) in InP, by defect", "P in place of In at the dislocations of InP, by dislocation"], "definition": "The defect's energy in the perfect crystal less that at its best place found at the core, each over the same cell without it, so that a positive value means attraction. The defect is defined by the atoms added and removed, and may take any shape. The main value has the Fermi level 65% of the way up each method's own gap, which is about as near to the middle as the clean cores stay neutral in HSE06, and on each side the charge that HSE06 makes stable there, among those found. The cores' own bands keep their filling.", "cell": "A periodic cell of 576 atoms, 16.7 Å long along the line, has two straight dislocations of opposite sign, joined by a ribbon of intrinsic stacking fault. Each lies 20 Å from the nearest other, and the cell was strained to cancel its mean stress, except along the line. The two cores are chemically unlike, and can carry opposite charges, which shifts each one's electrostatic potential. One dislocation takes the defect.", "method": "Plane-wave PAW DFT in our DFT code, at 0 K, with no vibrations or spin–orbit coupling. Every run has a cutoff of 330 eV (the middle of its fade, and below the program's default for many elements) and Gaussian smearing of 0.01 eV. r²SCAN relaxed the structures, at its own lattice. The values in HSE06 and a dielectric-dependent r²SCAN hybrid (10.3% exact exchange, which is 1/ε∞ in r²SCAN) are single points on those. Each supercell's energy follows our DFT code's search for lower electronic states, magnetic ones included. The reference is a perfect supercell of 576 atoms with the same length along the line. Forces are under 0.02 eV/Å, at the k-point (¼, ¼, ¼). Charged cells have Kumagai and Oba's correction, with r²SCAN's static permittivity (a mean of 12.7), and the two cells are aligned by the potential at the atoms farthest from the cores. A charge counts only where our own test finds its carriers bound to the defect, and not spread through the cell or along a core. A carrier that only a hybrid's own relaxation would trap is missed.", "search": "At the core the learned potential PET-MAD made 62 relaxations, from unlike sites and from random leaps. At each charge of the main search another learned potential relaxed 42 starts. DFT relaxed 20 structures: the lowest of those and some sites picked for their strain or bonding, and at other charges its own lowest and some with a bond opened. The perfect crystal was searched likewise, with 12 in DFT.", "known_errors": "This kind of calculation missed its small check against measurements. In Si, r²SCAN binds neutral O 44% and neutral B 90% more strongly than measured, and neutral Au 53% more weakly, though measurements average over sites. A weaker check of sites, mostly against images of nitride alloys, passed with 9 of 10: in eight cases in GaN, AlN and diamond (four from one experiment) r²SCAN puts the solute on the observed side of the core, as its size alone would, and in GaN it picks the dislocation that gathers more Al, but not the one that gathers more Mg. Binding energies in other hosts, and the charge levels, are unchecked. In 15 repeats, a cell with 1.8 times the atoms changed r²SCAN's binding by 0.025 eV (3%) on average, and by up to 0.08 eV (20%) for a charged dopant in GaAs. In 5, a longer line changed it by 0.016 eV (1%) on average. In 29 random cases, two searches from different seeds, one twice as wide and neither with exchanges of atoms, gave main values within 0.05 eV in 25. For a vacancy and an interstitial in SiC they differed by 0.6 and 0.7 eV (19 and 66%). In 6 cases the energy at some charge differed by over 0.1 eV, so the other charges and the levels are less sure. On 67 bindings in 14 semiconductors, r²SCAN in VASP differed by 0.024 eV (2%) on average, and at most by 0.18 eV (43%), for Cu in InP. That leaves out five in which VASP ended in another spin state, and those in which it gave no value. In 58 tests of r²SCAN, PBEsol and RPBE on small cells, these settings gave forces within 0.5% of those at 600 eV with the default cores.", "doubts": ["A charged defect's binding here includes the electrostatic potential of a charged line, which depends on the distance to the other core, and in a real crystal on its screening."], "charge": {"at_the_core": 2, "in_the_perfect_crystal": 2}, "binding_energy_eV": {"r²SCAN": 1.9, "HSE06": 1.94, "dielectric-dependent r²SCAN hybrid": 1.97}, "agreement": "All find attraction. They span 0.07 eV, or 4% of their mean size.", "by_charge": {"+3": {"r²SCAN at the core": "3 P at 2.23–2.27 Å, 1.0 μB, but not stable while the clean core is neutral, so the core itself may hold these carriers", "r²SCAN in the perfect crystal": "not calculated"}, "+2": {"r²SCAN at the core": "3 P at 2.23–2.27 Å, 0.0 μB", "r²SCAN in the perfect crystal": "4 P at 2.25–2.26 Å, 0.0 μB", "binding_eV": {"r²SCAN": 1.9, "HSE06": 1.94}}, "+1": {"r²SCAN at the core": "3 P + 1 In at 2.21–2.76 Å, 1.0 μB", "r²SCAN in the perfect crystal": "4 P at 2.34–2.37 Å, 1.0 μB", "binding_eV": {"r²SCAN": 1.68, "HSE06": 1.74}}, "0": {"r²SCAN at the core": "2 P + 1 In at 2.19–2.63 Å, 0.0 μB", "r²SCAN in the perfect crystal": "3 P at 2.25 Å, 0.0 μB", "binding_eV": {"r²SCAN": 1.53, "HSE06": 1.59}}, "−2": {"r²SCAN at the core": "leaves electrons in a band", "r²SCAN in the perfect crystal": "leaves electrons in a band"}}, "charge_levels": {"about": "Transitions between the charges that count, in eV above the perfect crystal's valence edge, so with no shallow, hydrogen-like ones. HSE06 has only the charges that r²SCAN makes stable, or nearly so, in or near its gap, at the core or in the crystal. The core's are given only within the window in which the clean core stays neutral, as judged by the clean array's bands and by opening a bond to trap two carriers.", "r²SCAN": {"crystal's_gap": 1.03, "in_the_perfect_crystal": {"+2/+1": 0.7, "+1/0": 0.82}, "window": [0.56, 1.01], "at_the_core": {"+2/+1": 0.92, "+1/0": 0.97}, "binding_eV_with_the_Fermi_level_at_the_window's_ends": [1.9, 1.53]}, "HSE06": {"crystal's_gap": 1.36, "in_the_perfect_crystal": {"+2/+1": 1.0, "+1/0": 1.05}, "window": [0.83, 1.33], "at_the_core": {"+2/0": 1.2}, "binding_eV_with_the_Fermi_level_at_the_window's_ends": [1.94, 1.59]}}, "by_place": {"about": "r²SCAN's binding at each unlike place that it relaxed, with the charge 0 there and in the perfect crystal. It leaves out 2 where the defect didn't hold that charge or the other dislocation changed, which may be lower.", "columns": ["x from the core's middle (Å)", "y", "the clean site's volume (% over the crystal's)", "nearest atoms", "binding (eV)"], "rows": [[0.4, 0.9, 4.2, "2 P + 1 In at 2.19–2.63 Å", 1.53], [-0.2, 0.9, 5.0, "2 P + 1 In at 2.20–2.64 Å", 1.52], [-0.7, 1.2, 4.2, "2 P at 2.19–2.21 Å", 0.62], [-1.0, 4.2, -4.1, "4 P at 2.25–2.80 Å", 0.34], [-10.3, -9.6, 0.1, "4 P at 2.31–2.86 Å", 0.0, "between the dislocations"]]}, "structures_in_r²SCAN": {"about": "Of the main states. Atoms are given in Å from the guest, with z along the line, and at the core y normal to {111}. The crystal's nearest neighbours are 2.56 Å apart. A Löwdin charge depends on its basis, and suits only a comparison of the two places.", "clean_core": {"period_ang": 8.35, "in_8.35_ang_of_line": {"rings_of_3_4_5_or_7_atoms": {"5": 3}, "atoms_without_their_four_usual_neighbours": {"In bonded to 1 In and 3 P": 2}}, "shortest_and_longest_bonds_ang": {"In–P": [2.51, 2.65], "In–In": [2.8, 2.8]}, "least_and_greatest_bond_angle_deg": [89, 128]}, "at_the_core": {"ang_from_the_core's_middle": 0.9, "side": "the extra half-plane's (compressed)", "clean_site's_Voronoi_volume_percent_over_the_crystal's": 5.0, "clean_site's_neighbours": {"In": 1, "P": 3}, "electron's_potential_energy_at_the_clean_site_over_the_far_atoms'_eV": 0.58, "nearest_atoms": "3 P at 2.23–2.27 Å", "ang_off_its_site": 0.09, "host_atoms_that_moved_over_0.3_bonds": 0, "Lowdin_charge_e": 0.24, "moment_added_to_the_cell_muB": 0.0, "charge_correction_eV": 0.22, "atoms": ["P 0.00 0.00 0.00", "P -1.97 -0.99 -0.37", "P -0.05 2.14 -0.62", "P 1.80 -0.99 -0.96", "In 0.04 -0.06 2.98", "In 3.39 -0.28 1.01", "In -1.23 3.23 1.44", "In -3.41 -0.27 1.72", "P 2.24 -1.20 3.09", "In 2.38 3.12 -0.82", "In -1.82 -3.63 0.07", "In -3.29 -0.22 -2.53", "P 0.01 2.40 3.47", "In 1.75 -3.65 -1.50", "In -1.19 3.10 -2.79", "P 3.56 2.27 1.24", "P -2.11 -1.13 3.78", "In 3.26 -0.22 -3.13", "P -3.57 2.28 1.60"]}, "in_the_perfect_crystal": {"nearest_atoms": "4 P at 2.25–2.26 Å", "ang_off_its_site": 0.0, "host_atoms_that_moved_over_0.3_bonds": 0, "Lowdin_charge_e": 0.51, "moment_added_to_the_cell_muB": 0.0, "charge_correction_eV": 0.22, "atoms": ["P 0.00 0.00 0.00", "P 0.00 2.25 0.00", "P -2.13 -0.75 0.00", "P 1.06 -0.75 -1.85", "P 1.06 -0.75 1.85", "In -1.22 3.34 -2.11", "In -3.56 0.04 -2.11", "In 3.61 0.04 -2.03", "In 3.61 0.04 2.03", "In 2.44 3.34 0.00", "In -3.56 0.04 2.12", "In 1.17 -3.42 2.03", "In -1.22 3.34 2.12", "In 1.17 -3.42 -2.02", "In -2.34 -3.42 0.00", "In -0.05 0.04 -4.15", "In -0.05 0.04 4.16"]}}, "run_times": ["r²SCAN relaxation of the host alone in the dipole's cell, with a search for lower electronic states, in our DFT code (576 atoms): 53 s on one H100.", "a search of a defect's sites and shapes, with the learned potential PET-MAD, 2 runs (576 atoms): 280 to 408 s each on 16 vCPUs (AMD EPYC).", "r²SCAN relaxation of the defect in the dipole's cell, with a search for lower electronic states, in our DFT code, 20 runs (576 atoms): 52 to 161 s each on one H100.", "relaxations with a learned potential, and not DFT, 9 runs (576 atoms): 4 to 9 s each on one shared H100.", "HSE06 single point of the defect in the dipole's cell, with a search for lower electronic states, in our DFT code, 4 runs (576 atoms): 122 to 138 s each on one H100.", "HSE06 single point of the host alone in the dipole's cell, with a search for lower electronic states, in our DFT code (576 atoms): 116 s on one H100.", "r²SCAN relaxation of carriers that the clean core traps, in the dipole's cell, with a search for lower electronic states, in our DFT code, 2 runs (576 atoms): 49 to 128 s each on one H200.", "HSE06 single point of carriers that the clean core traps, in the dipole's cell, with a search for lower electronic states, in our DFT code (576 atoms): 108 s on one H200.", "dielectric-dependent r²SCAN hybrid single point of the defect in the dipole's cell, with a search for lower electronic states, in our DFT code (576 atoms): 161 s on one H100.", "dielectric-dependent r²SCAN hybrid single point of the host alone in the dipole's cell, with a search for lower electronic states, in our DFT code (576 atoms): 146 s on one H200.", "r²SCAN relaxation of the host alone in the perfect supercell, with a search for lower electronic states, in our DFT code (576 atoms): 46 s on one H100.", "r²SCAN relaxation of the defect in the perfect supercell, with a search for lower electronic states, in our DFT code, 12 runs (576 atoms): 49 to 137 s each on one H100.", "HSE06 single point of the defect in the perfect supercell, with a search for lower electronic states, in our DFT code, 3 runs (576 atoms): 130 to 138 s each on one H100.", "HSE06 single point of the host alone in the perfect supercell, with a search for lower electronic states, in our DFT code (576 atoms): 111 s on one H200.", "dielectric-dependent r²SCAN hybrid single point of the defect in the perfect supercell, with a search for lower electronic states, in our DFT code (576 atoms): 163 s on one H100.", "dielectric-dependent r²SCAN hybrid single point of the host alone in the perfect supercell, with a search for lower electronic states, in our DFT code (576 atoms): 148 s on one H200."]}